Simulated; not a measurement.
{"material": "V(110) on Ti₅Si₃(10−10) (Mn₅Si₃ structure)", "family": "metal films on silicides and a germanide", "design": {"metal": "V(110)", "substrate": "Ti5Si3(10-10)"}, "interface": "V(110) on Ti₅Si₃(10−10) (Mn₅Si₃ structure)", "metal_structure": "bcc", "model": "A clean film on a clean face, at 0 K. It is strained to a common cell with at least six of its atoms to a layer, and never to a smaller one or a multiple of that, even where the two lattices match, so it usually meets the face at many different sites. The work of adhesion is the work to part them, or twice the metal's surface energy if that is less. The contact angle follows from it by the Young–Dupré equation.", "method": "r²SCAN+rVV10 with PAW at 450 eV, in the DFT code. The learned potential PET-MAD searched for the face's reconstruction and the film's placing, and DFT relaxed the lowest that it found, with the ceramic's lower half held and the film's outer layers rigid. There is no dipole correction. Each material's crystal and surface energy, and an insulator's band edges, were calculated once beforehand, and aren't among this design's timed runs.", "check_against_measurements": {"summary": "No measurement of wetting was found for these crystals, so the values are unchecked. On insulating oxides and halides, the same method's changes were 0.73 J/m² off, against 0.84 for predicting none.", "properties": {}}, "work_of_adhesion_J_per_m2": 5.06, "work_to_part_J_per_m2": 5.06, "work_to_part_before_sides_relax_J_per_m2": 5.33, "work_to_part_by_PET_MAD_J_per_m2": 4.62, "contact_angle_degrees": 43, "metal_surface_energy_J_per_m2": 2.92, "ceramic_surface_energy_mean_of_both_faces_J_per_m2": 2.5, "first_layer_above_highest_ceramic_atom_angstrom": 1.87, "first_layer_to_nearest_ceramic_atom": {"V–Si": {"least_angstrom": 2.43, "mean_angstrom": 2.62}, "V–Ti": {"least_angstrom": 2.7, "mean_angstrom": 2.81}}, "in_the_top_angstrom_of_a_cell_of_the_bare_face": "2 Si and 4 Ti", "area_angstrom2": 37.9, "film_principal_strains": [0.0196, -0.0105], "angle_as_laid_between_film_shortest_in_plane_bond_and_face_shortest_repeat_degrees": 0.0, "k_mesh": [5, 4, 1], "crystals": ["Ti₅Si₃ is indexed in P63/mcm, with a = 7.432 Å, c = 5.100 Å, as DFT relaxed it. It started from the Crystallography Open Database's entry 1541130, which PET-MAD relaxed first."], "structure_relaxed_by_PET_MAD": {"cell_angstrom": [[0.0, 5.1, 0.0], [-7.432, 0.0, 0.0], [0.0, 0.0, 30.753]], "elements": ["Si", "Si", "Ti", "Ti", "Ti", "Ti", "Si", "Ti", "Ti", "Si", "Ti", "Ti", "Ti", "Ti", "Si", "Si", "Si", "Si", "Ti", "Ti", "Ti", "Ti", "Si", "Ti", "Ti", "Si", "Ti", "Ti", "Ti", "Ti", "Si", "Si", "V", "V", "V", "V", "V", "V", "V", "V", "V", "V", "V", "V", "V", "V", "V", "V", "V", "V", "V", "V", "V", "V", "V", "V"], "positions_angstrom": [[-5.969, 1.273, 5.5], [-1.464, 3.825, 5.5], [-3.716, 5.099, 5.896], [-3.718, 2.549, 5.88], [-6.492, 3.821, 6.388], [-0.942, 1.277, 6.388], [-4.537, 3.82, 8.013], [-5.578, 1.273, 8.05], [-1.857, 3.827, 8.05], [-2.897, 1.278, 8.013], [-0.925, 1.276, 9.636], [-6.508, 3.825, 9.636], [-3.716, 5.1, 10.157], [-3.716, 2.55, 10.16], [-1.457, 3.825, 10.553], [-5.974, 1.275, 10.553], [-2.262, 1.28, 11.937], [-5.171, 3.823, 11.939], [-0.0, 0.001, 12.322], [0.001, 2.551, 12.347], [-2.788, 3.828, 12.854], [-4.642, 1.27, 12.857], [-0.807, 3.859, 14.474], [-1.92, 1.297, 14.474], [-5.512, 3.799, 14.476], [-6.624, 1.241, 14.476], [-4.736, 1.156, 16.237], [-2.702, 3.941, 16.231], [-0.003, 5.099, 16.647], [-0.002, 2.549, 16.577], [-5.111, 3.658, 16.997], [-2.324, 1.439, 16.995], [-1.164, 0.795, 19.011], [-1.288, 3.35, 18.81], [-3.714, 2.547, 18.793], [-6.145, 1.751, 18.808], [-3.714, -0.002, 18.718], [-6.266, 4.309, 19.01], [0.004, -0.002, 21.059], [0.004, 2.548, 21.015], [-2.48, 1.69, 20.988], [-4.934, 0.864, 20.95], [-2.49, 4.231, 20.952], [-4.942, 3.405, 20.988], [-1.234, 0.847, 23.149], [-1.234, 3.398, 23.149], [-3.711, 2.548, 23.149], [-6.188, 1.698, 23.149], [-3.711, -0.003, 23.149], [-6.188, 4.248, 23.149], [0.005, -0.003, 25.253], [0.005, 2.548, 25.253], [-2.472, 1.698, 25.253], [-4.95, 0.848, 25.253], [-2.472, 4.248, 25.253], [-4.95, 3.398, 25.253]]}, "structure_relaxed_by_DFT": {"cell_angstrom": [[0.0, 5.1, 0.0], [-7.432, 0.0, 0.0], [0.0, 0.0, 30.753]], "elements": ["Si", "Si", "Ti", "Ti", "Ti", "Ti", "Si", "Ti", "Ti", "Si", "Ti", "Ti", "Ti", "Ti", "Si", "Si", "Si", "Si", "Ti", "Ti", "Ti", "Ti", "Si", "Ti", "Ti", "Si", "Ti", "Ti", "Ti", "Ti", "Si", "Si", "V", "V", "V", "V", "V", "V", "V", "V", "V", "V", "V", "V", "V", "V", "V", "V", "V", "V", "V", "V", "V", "V", "V", "V"], "positions_angstrom": [[-5.969, 1.273, 5.5], [-1.464, 3.825, 5.5], [-3.716, 5.099, 5.896], [-3.718, 2.549, 5.88], [-6.492, 3.821, 6.388], [-0.942, 1.277, 6.388], [-4.537, 3.82, 8.013], [-5.578, 1.273, 8.05], [-1.857, 3.827, 8.05], [-2.897, 1.278, 8.013], [-0.925, 1.276, 9.636], [-6.508, 3.825, 9.636], [-3.716, 5.1, 10.157], [-3.716, 2.55, 10.16], [-1.457, 3.825, 10.553], [-5.974, 1.275, 10.553], [-2.262, 1.277, 11.941], [-5.17, 3.823, 11.941], [-0.0, 0.0, 12.326], [-0.0, 2.55, 12.349], [-2.789, 3.825, 12.854], [-4.643, 1.276, 12.854], [-0.811, 3.864, 14.477], [-1.9, 1.296, 14.464], [-5.53, 3.804, 14.464], [-6.62, 1.236, 14.477], [-4.739, 1.152, 16.234], [-2.69, 3.948, 16.236], [0.002, 5.1, 16.652], [0.002, 2.55, 16.57], [-5.104, 3.652, 16.984], [-2.326, 1.448, 16.984], [-1.152, 0.786, 19.005], [-1.287, 3.361, 18.796], [-3.716, 2.549, 18.802], [-6.144, 1.731, 18.796], [-3.716, -0.001, 18.702], [-6.279, 4.306, 19.005], [0.0, -0.005, 20.991], [0.0, 2.545, 20.941], [-2.481, 1.688, 20.948], [-4.935, 0.858, 20.883], [-2.495, 4.234, 20.882], [-4.95, 3.404, 20.948], [-1.237, 0.846, 22.999], [-1.237, 3.396, 22.999], [-3.714, 2.546, 22.999], [-6.191, 1.696, 22.999], [-3.714, -0.004, 22.999], [-6.191, 4.246, 22.999], [0.002, -0.004, 25.103], [0.002, 2.546, 25.103], [-2.475, 1.696, 25.103], [-4.953, 0.846, 25.103], [-2.475, 4.246, 25.103], [-4.953, 3.396, 25.103]]}, "notes_on_the_results": {"warnings": ["The ceramic itself would cleave for less than the work of adhesion, at 4.99 J/m²."]}, "run_times": ["search of a film's placings with PET-MAD (56 atoms): 29 s on 16 vCPUs (AMD EPYC).", "r²SCAN+rVV10 relaxation of a slab, 5 runs (24 to 56 atoms): 25 to 81 s each on 16 vCPUs (AMD EPYC)."]}